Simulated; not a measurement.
{"formula": "Y2Mg3Cu", "space_group": "P6_3/mmc", "property": "Bader charges", "method": {"name": "r²SCAN, with Bader's analysis of the density", "program": "our DFT code", "known_error": "In our tests on over 100 crystals, our DFT code's and VASP's mean charges of an element differed by 0.01 e in the median, and by about 0.3 e at most, in perchlorates, where our DFT code's match a calculation with all the electrons."}, "notes": ["A Bader charge is not an oxidation state: in a salt it's usually smaller, and in an alloy it also counts how the atoms share the space.", "Our own script averages the atoms' charges, and gives any maximum of the density on a bond between two like atoms of a non-metal or metalloid to those atoms.", "Electrons between the atoms, as in an electride, count as an atom's unless the density has a maximum there."], "caution": "Some of these results are doubtful; see the notes after them.", "values": {"mean_charges_e": {"Y": 1.16, "Mg": null, "Cu": -3.05}, "mean_basin_volumes_Å3": {"Y": 22.0, "Mg": 13.7, "Cu": 41.7}, "electrons_outside_the_atoms_per_formula_unit": null}, "structure": {"cell": {"a": 5.893, "c": 9.289}, "sites": [["Y", "4f", "1/3", "2/3", 0.0589], ["Mg", "6h", 0.8365, 0.673, 0.25], ["Cu", "2a", 0, 0, 0]], "relaxed_in": "r²SCAN", "starting_structure": "a calculated one from the Alexandria database"}, "ground_state": {"method": "r²SCAN", "program": "our DFT code", "energy_above_hull_meV_per_atom": 92, "magnetic_order": "none"}, "notes_on_the_results": {"notes": ["The density has maxima away from the nuclei, whose 1.41 electrons per formula unit belong to no atom.", "Some are so faint that a small change of the density could remove them. Mg has +0.71 e with them and about +0.25 without, so its charge is not settled.", "The basins leave out 9% of the cell, where the density is under 0.001 electrons per bohr³ or belongs to no atom."]}, "run_times": {"this_property": ["Our DFT code, r²SCAN single point with Bader charges (12 atoms, 486 k-points): 66 s on 4 vCPUs (Intel Xeon)."]}}